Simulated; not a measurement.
{"formula": "Sc6Zr2N", "space_group": "C2/c", "property": "surface energy and work function", "of": {"face": "(1 1 0)", "terminations": ["Sc, with Sc at 0.94 Å and Zr at 1.05 Å beneath it as cut", "Sc, with Sc2N at 0.94 Å beneath it as cut"]}, "method": {"name": "r²SCAN on a slab", "program": "dft", "known_error": "In our r²SCAN tests on four faces of Fe and Ni, work functions were 0.25 to 1.0 eV too low, and Fe's mean surface energy matched measurement; other magnets' are untested."}, "notes": ["Those differ slightly, which adds to the error of any difference between the runs, and can by itself fail a check.", "The slab was started in the crystal's magnetic order, and no other was tried at the face.", "The surface stress is rough: in our test on one face of a metal, it went from 0.8 to 1.9 N/m with the mesh and the thickness.", "The cut parts a slightly buckled plane of atoms, and a face that ends in the whole plane can have very different values.", "The cut breaks 29.5 Sc–Sc (3.14 to 3.38 Å), 12.6 Sc–Zr (3.31 to 3.39 Å) and 2.1 Sc–N (2.25 Å) bonds per nm², for the two new faces together.", "The slab's two sides differ, so its energy and stress are their means, and any pair of numbers is in the order of the terminations.", "The slab is bare and stoichiometric. A learned potential (PET-OMat) chose its cut and starting positions, from which r²SCAN relaxed it, with its middle held. A reconstruction may have been missed, and no other thickness was tried."], "caution": "The crystal's structure or ground state is in some doubt; see the notes after the results.", "values": {"mean_surface_energy_J_per_m2": 1.51, "work_function_eV": [3.09, 3.01], "mean_tensile_surface_stress_averaged_over_directions_N_per_m": 1.1, "outer_atoms_move_out_from_slab_middle_A": [{"Sc": -0.13}, {"Sc": -0.16}]}, "structure": {"cell": {"a": 10.59, "b": 13.052, "c": 5.646, "beta": 90.36}, "sites": [["Sc", "8f", 0.1194, 0.0566, 0.4278], ["Sc", "8f", 0.1241, 0.1835, 0.9138], ["Sc", "8f", 0.1222, 0.3156, 0.4111], ["Zr", "8f", 0.1177, 0.4386, 0.9101], ["N", "4e", 0, 0.9372, 0.25]], "relaxed_in": "r²SCAN", "starting_structure": "a calculated one from the Alexandria database", "slab": {"atoms": 36, "thickness_A": 16.4, "surface_cell": {"a": 5.65, "b": 8.4, "gamma": 89.8}}}, "ground_state": {"method": "r²SCAN", "program": "dft", "energy_above_hull_meV_per_atom": 57, "magnetic_order": "ferromagnetic"}, "notes_on_the_results": {"notes": ["Another cut of this face gives 1.5 J/m², as the mean of its two sides.", "The remaining notes are on the crystal's structure and ground state.", "DFT often gives a metal weak moments that the real one lacks, so this one's may not be real."]}, "run_times": {"this_property": ["The learned potential PET-OMat, first guess at the structure, which DFT may not use (18 atoms): 9 s on 4 vCPUs (Intel Xeon).", "The learned potential PET-OMat, screening and relaxations of candidate slabs, 4 runs: from 54 s (at most 96 atoms, 1 face) to 9.7 min (at most 96 atoms, 16 faces) on 16 vCPUs (AMD EPYC), summing to 14 min.", "r²SCAN relaxation in a fixed cell (36 atoms, 28 k-points, spin-polarised, cell with vacuum, 6 steps): 3.2 min on 16 vCPUs (AMD EPYC).", "r²SCAN single point (36 atoms, 60 k-points, spin-polarised, cell with vacuum): 2.4 min on 16 vCPUs (AMD EPYC).", "r²SCAN single point (18 atoms, 600 k-points, spin-polarised): 10 s on one H100 GPU.", "r²SCAN relaxation in a fixed cell, 2 runs (36 atoms, spin-polarised, cell with vacuum): 2.2 min (21 k-points, 5 steps) and 15 min (35 k-points, 6 steps) on 16 vCPUs (AMD EPYC).", "r²SCAN single point, 6 runs (spin-polarised): from 2.8 min (36 atoms, 50 k-points, cell with vacuum) to 20 min (72 atoms, 35 k-points, cell with vacuum) on 16 vCPUs (AMD EPYC), summing to 44 min.", "r²SCAN relaxation in a fixed cell (72 atoms, 20 k-points, spin-polarised, cell with vacuum, 7 steps): 6.5 h on 16 vCPUs (AMD EPYC).", "Together these used 125 vCPU-hours and 10 s of an H100.", "These runs were for 4 cuts of its faces together."]}}